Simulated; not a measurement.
{"material": "YPd₃ on GaP(110)", "family": "metallic compounds on III–V and II–VI semiconductors", "design": {"semiconductor": "GaP", "face": "(110)", "contact": "YPd3"}, "name": "YPd₃ on GaP(110)", "semiconductor": "GaP", "semiconductor_face": "(110)", "contact": "YPd3", "contact_structure": "relaxed from COD 1522384", "contact_space_group": "Pm-3m", "spin": "none, so any magnetic order is left out", "terminating_element": null, "segregated_element": null, "method": "Periodic cells of alternating semiconductor and contact, each with two interfaces and its own orientation of the contact, which takes the strain. The learned potential PET-MAD chose each cell's endings and arrangement. Our DFT code then relaxed all but the semiconductor's middle in r²SCAN (PAW, 480 eV). A barrier joins r²SCAN's Fermi level to the bulk's HSE06 band edges through the electrostatic potential in that middle, with spin–orbit coupling in the valence edge. It and the interface energy are means of the cell's two interfaces. The interface energy is against the bulk semiconductor and the strained contact, whose strain energy is the learned potential's, at the chemical potentials given, which are in the middle of any range that is left free, and against the pure element for any added atoms. That with no reservoir has each cell at the potentials that favour it least, of those that the two crystals allow. A relaxation has settled once its forces are under 0.12 eV/Å and the next step promises under 0.03 eV, or once they are under 0.35 eV/Å and two steps have gained under 0.03 eV.", "check_against_measurements": {"summary": "This method failed its comparison with measurements on such contacts. Against 47 published barriers of cleanly laid contacts on III–V crystals, nearly all pure metals and two on an antimony-covered face, it was 0.30 eV off (root mean square), and 0.19 eV too low on average. The difference between two contacts on one crystal was 0.22 eV off, which is worse than the 0.17 eV of predicting none, though the difference between two semiconductors under one metal did beat that. These compounds, the ordered alloys and interface energies are unchecked. So these values are this method's, and aren't known to be a real contact's.", "properties": {}}, "notes": ["every interface is clean and at 0 K; the search lets the outer 3 to 4 Å of each crystal mix, which for a reactive metal can take up most or all of the contact, as that may be only 11 Å thick", "the search is short and can miss the lowest arrangement, and the barriers have no image lowering or band bending", "the k-mesh is shifted to leave out the zone's centre, so states at a band's very edge aren't sampled; a negative barrier means that the Fermi level lies in the band, and its size is rough", "VASP supplied the band edges' small steps from the k-mesh to the true extrema, and the spin–orbit shift"], "caution": "Some of these results are doubtful; see the notes after them.", "electron_barrier_eV": 1.5, "hole_barrier_eV": 0.73, "hse06_band_gap_eV": 2.23, "interface_energy_J_per_m2": 0.44, "interface_energy_with_no_reservoir_J_per_m2": 1.11, "values_are": "means over the cells", "cells_without_a_result": 0, "barrier_standard_error_eV": 0.09, "barrier_standard_error_is": "from the difference between a cell's two interfaces", "chemical_potentials_against_the_elements_eV": {"Ga": -0.53, "P": -0.53, "Y": -1.81, "Pd": -0.6}, "cells": [{"contact_face": "(100)", "contact_strains_percent": [5.2, -0.8], "area_angstrom2": 105.0, "formula": "Ga64P65Pd61Y24", "electron_barrier_eV": 1.4, "hole_barrier_eV": 0.83, "interface_energy_J_per_m2": 0.6, "rough_electron_barriers_at_the_semiconductors_upper_and_lower_faces_from_the_field_in_its_middle_eV": [1.57, 1.23], "k_mesh": [4, 2, 1], "largest_force_eV_per_angstrom": 0.06, "relaxation_settled": true, "thickest_mixed_layer_angstrom": 0.0, "contact_atoms": 85, "contact_atoms_over_3.6_angstrom_from_the_semiconductors": 60, "structure_from_the_learned_potential": {"lattice_angstrom": [[-7.707, 5.45, 0.0], [-3.854, -10.9, 0.0], [1.93, 3.8, 39.547]], "species": ["Pd", "Pd", "Pd", "Pd", "Pd", "Pd", "Pd", "Pd", "Pd", "Pd", "Pd", "Pd", "Pd", "Y", "Pd", "Pd", "Pd", "Y", "Pd", "Y", "Pd", "Y", "Y", "Y", "P", "Pd", "P", "Ga", "P", "Ga", "P", "Ga", "Ga", "P", "Ga", "P", "P", "P", "Ga", "P", "Ga", "Ga", "Ga", "P", "Ga", "Ga", "Ga", "Ga", "Ga", "Ga", "P", "P", "P", "P", "P", "Ga", "P", "Ga", "P", "Ga", "P", "Ga", "P", "Ga", "P", "Ga", "P", "Ga", "P", "Ga", "P", "Ga", "P", "Ga", "P", "Ga", "P", "Ga", "P", "Ga", "P", "Ga", "P", "Ga", "P", "Ga", "P", "Ga", "P", "Ga", "P", "Ga", "P", "Ga", "P", "Ga", "P", "Ga", "P", "Ga", "P", "Ga", "P", "Ga", "P", "Ga", "P", "Ga", "P", "Ga", "P", "Ga", "P", "Ga", "P", "Ga", "P", "Ga", "P", "Ga", "P", "Ga", "P", "Ga", "P", "P", "P", "P", "P", "P", "Ga", "Ga", "Ga", "Ga", "Ga", "Ga", "Ga", "P", "Ga", "Ga", "Ga", "P", "P", "P", "P", "P", "Ga", "Ga", "Ga", "P", "Ga", "P", "P", "P", "Y", "Y", "Y", "Y", "Pd", "Pd", "Pd", "Y", "Y", "Pd", "Pd", "Pd", "Pd", "Pd", "Pd", "Pd", "Pd", "Pd", "Pd", "Pd", "Pd", "Pd", "Pd", "Pd", "Y", "Y", "Y", "Y", "Y", "Y", "Pd", "Pd", "Pd", "Pd", "Pd", "Pd", "Pd", "Pd", "Pd", "Pd", "Pd", "Pd", "Pd", "Pd", "Pd", "Pd", "Pd", "Pd", "Y", "Y", "Y", "Y", "Y", "Y", "Pd", "Pd", "Pd", "Pd", "Pd", "Pd"], "cartesian_positions_angstrom": [[-7.738, -7.67, -15.932], [-5.816, -2.245, -15.886], [-6.74, -4.984, -15.905], [-1.896, -0.458, -15.88], [-4.875, 0.467, -15.894], [-7.752, 1.372, -15.869], [-4.846, -8.595, -15.865], [-9.659, -4.086, -15.84], [-6.813, 4.17, -15.855], [-8.706, -1.331, -15.833], [-3.847, -5.877, -15.816], [-2.858, -3.222, -15.817], [-2.921, 1.386, -14.06], [-5.825, 2.349, -14.014], [-2.893, -7.784, -13.95], [-4.878, -4.031, -13.909], [-1.002, -2.295, -13.911], [-3.844, -1.357, -13.918], [-8.647, -5.862, -13.925], [-7.688, -3.2, -13.895], [-6.787, -0.397, -13.901], [-5.801, -6.747, -13.805], [-3.915, -10.377, -13.777], [-1.911, -5.063, -13.676], [-3.766, -6.425, -11.922], [-4.926, 0.658, -11.897], [-7.496, -1.287, -11.744], [-2.813, 2.104, -11.729], [-7.832, -6.574, -11.734], [-5.587, -2.944, -11.661], [-7.67, 4.09, -11.658], [-9.653, -2.469, -11.586], [-1.909, -2.645, -11.533], [-3.85, -1.421, -11.196], [-5.74, 2.918, -11.098], [-9.652, -3.974, -9.74], [-1.882, -4.127, -9.698], [-5.761, -4.118, -9.637], [-3.837, -5.477, -9.725], [-1.947, 1.406, -9.633], [-7.728, -5.368, -9.704], [-7.711, 5.52, -9.701], [-7.674, -0.065, -9.683], [-5.752, 1.298, -9.451], [-3.771, -0.023, -9.341], [-1.877, -2.763, -7.73], [-5.776, -2.769, -7.7], [-9.642, -2.73, -7.722], [-5.783, -8.109, -7.726], [-5.784, 2.789, -7.606], [-7.711, 4.136, -7.75], [-7.725, -6.76, -7.76], [-3.834, -6.796, -7.754], [-7.696, -1.398, -7.734], [-3.83, -1.45, -7.546], [-3.835, 0.018, -5.728], [-5.781, -4.108, -5.769], [-7.711, -5.45, -5.784], [-5.782, 1.354, -5.752], [-0.012, 0.012, -5.783], [-1.901, -4.104, -5.79], [-3.842, -5.453, -5.796], [-5.781, -9.505, -5.804], [-7.701, -0.025, -5.794], [-9.638, -4.088, -5.793], [-5.781, -8.175, -3.854], [-3.854, -1.362, -3.854], [-5.781, -2.725, -3.854], [-7.708, -6.812, -3.854], [-9.634, -2.725, -3.854], [-7.708, 4.088, -3.854], [-1.927, -2.725, -3.854], [-3.854, -6.812, -3.854], [-5.781, 2.725, -3.854], [-7.708, -1.362, -3.854], [-3.854, -5.45, -1.927], [-5.781, -9.538, -1.927], [-3.854, 0.0, -1.927], [-5.781, -4.088, -1.927], [-7.708, 0.0, -1.927], [-9.634, -4.088, -1.927], [-3.854, -10.9, -1.927], [-1.927, -4.088, -1.927], [-7.708, -5.45, -1.927], [-5.781, 1.362, -1.927], [-1.927, -2.725, 0.0], [-3.854, -6.812, 0.0], [-5.781, -8.175, 0.0], [-3.854, -1.362, 0.0], [-5.781, 2.725, 0.0], [-7.708, -1.362, 0.0], [-9.634, -2.725, 0.0], [-7.708, 4.088, 0.0], [-5.781, -2.725, 0.0], [-7.708, -6.812, 0.0], [-3.854, -10.9, 1.927], [-1.927, -4.088, 1.927], [-3.854, -5.45, 1.927], [-5.781, -9.538, 1.927], [-7.708, -5.45, 1.927], [-5.781, 1.362, 1.927], [-7.708, 0.0, 1.927], [-9.634, -4.088, 1.927], [-3.854, 0.0, 1.927], [-5.781, -4.088, 1.927], [-9.634, -2.725, 3.854], [-7.708, 4.088, 3.854], [-1.927, -2.725, 3.854], [-3.854, -6.812, 3.854], [-5.781, -2.725, 3.854], [-7.708, -6.812, 3.854], [-5.781, 2.725, 3.854], [-7.708, -1.362, 3.854], [-5.781, -8.175, 3.854], [-3.854, -1.362, 3.854], [-7.699, 0.005, 5.781], [-9.64, -4.078, 5.774], [-3.87, -10.876, 5.731], [-1.937, -4.111, 5.763], [-3.834, -0.005, 5.79], [-5.788, -4.094, 5.779], [-7.722, -5.455, 5.794], [-5.767, 1.355, 5.785], [-3.867, -5.463, 5.794], [-5.789, -9.507, 5.817], [-7.719, 4.057, 7.58], [-7.693, -1.362, 7.706], [-3.88, -6.806, 7.732], [-3.841, -1.379, 7.715], [-7.729, -6.803, 7.739], [-9.64, -2.677, 7.68], [-5.776, -2.73, 7.704], [-1.925, -2.754, 7.688], [-5.787, 2.706, 7.728], [-5.807, -8.179, 7.816], [-0.114, 0.103, 9.349], [-3.72, 0.019, 9.617], [-9.694, -4.085, 9.554], [-7.724, -0.03, 9.658], [-7.755, -5.433, 9.671], [-3.869, -5.475, 9.691], [-1.937, -4.129, 9.614], [-5.787, -4.084, 9.652], [-5.752, 1.28, 9.685], [-1.921, 1.48, 9.807], [-7.758, 4.18, 11.166], [-5.801, 2.996, 11.293], [-5.76, -2.577, 11.434], [-9.939, -2.97, 11.573], [-7.617, -6.816, 11.609], [-1.696, -2.885, 11.587], [-7.808, -1.425, 11.626], [-3.69, -1.276, 11.622], [-3.937, -6.668, 11.701], [-5.739, -8.552, 12.74], [-5.856, 0.506, 13.44], [-7.768, -4.799, 13.555], [-9.628, -1.003, 13.7], [-3.026, -0.24, 13.692], [-4.85, 3.245, 13.68], [-4.818, -5.751, 13.749], [-7.684, 4.324, 13.785], [-3.836, -3.09, 13.756], [-6.729, -2.178, 13.794], [-10.553, -3.835, 13.849], [-8.71, 1.64, 13.889], [-1.114, 0.764, 15.506], [-6.751, -6.698, 15.521], [-3.876, 1.532, 15.589], [-6.66, 2.405, 15.631], [-4.868, -1.169, 15.66], [-5.807, -3.967, 15.654], [-7.657, -0.263, 15.672], [-3.924, -7.516, 15.659], [-9.551, -5.75, 15.656], [-8.656, -2.983, 15.701], [-2.017, -1.999, 15.721], [-2.928, -4.801, 15.783], [-7.728, 4.305, 17.62], [-5.766, 0.644, 17.683], [-3.908, -2.967, 17.714], [-9.653, -1.2, 17.681], [-7.692, -4.852, 17.659], [-5.821, -8.432, 17.644], [-10.635, -3.913, 17.608], [-4.817, 3.352, 17.658], [-2.922, -0.236, 17.68], [-8.668, 1.57, 17.645], [-6.758, -2.097, 17.681], [-4.851, -5.721, 17.691], [-0.975, 0.643, 19.647], [-6.77, 2.474, 19.648], [-4.839, -1.164, 19.697], [-2.903, -4.805, 19.656], [-8.693, -3.004, 19.65], [-6.762, -6.637, 19.686], [-9.659, -5.72, 19.638], [-3.863, 1.554, 19.688], [-1.927, -2.078, 19.652], [-7.729, -0.255, 19.657], [-5.806, -3.905, 19.691], [-3.874, -7.547, 19.659], [-7.728, 4.269, 21.652], [-5.82, 0.656, 21.659], [-3.839, -2.996, 21.652], [-9.656, -1.163, 21.639], [-7.753, -4.805, 21.648], [-5.773, -8.468, 21.664], [-10.61, -3.909, 21.656], [-4.848, 3.364, 21.67], [-2.884, -0.268, 21.686], [-8.687, 1.552, 21.685], [-6.782, -2.065, 21.66], [-4.839, -5.729, 21.675]]}, "structure_relaxed_in_r2scan": {"lattice_angstrom": [[-7.707, 5.45, 0.0], [-3.854, -10.9, 0.0], [1.93, 3.796, 39.519]], "species": ["Pd", "Pd", "Pd", "Pd", "Pd", "Pd", "Pd", "Pd", "Pd", "Pd", "Pd", "Pd", "Pd", "Y", "Pd", "Pd", "Pd", "Y", "Pd", "Y", "Pd", "Y", "Y", "Y", "P", "Pd", "P", "Ga", "P", "Ga", "P", "Ga", "Ga", "P", "Ga", "P", "P", "P", "Ga", "P", "Ga", "Ga", "Ga", "P", "Ga", "Ga", "Ga", "Ga", "Ga", "Ga", "P", "P", "P", "P", "P", "Ga", "P", "Ga", "P", "Ga", "P", "Ga", "P", "Ga", "P", "Ga", "P", "Ga", "P", "Ga", "P", "Ga", "P", "Ga", "P", "Ga", "P", "Ga", "P", "Ga", "P", "Ga", "P", "Ga", "P", "Ga", "P", "Ga", "P", "Ga", "P", "Ga", "P", "Ga", "P", "Ga", "P", "Ga", "P", "Ga", "P", "Ga", "P", "Ga", "P", "Ga", "P", "Ga", "P", "Ga", "P", "Ga", "P", "Ga", "P", "Ga", "P", "Ga", "P", "Ga", "P", "Ga", "P", "Ga", "P", "P", "P", "P", "P", "P", "Ga", "Ga", "Ga", "Ga", "Ga", "Ga", "Ga", "P", "Ga", "Ga", "Ga", "P", "P", "P", "P", "P", "Ga", "Ga", "Ga", "P", "Ga", "P", "P", "P", "Y", "Y", "Y", "Y", "Pd", "Pd", "Pd", "Y", "Y", "Pd", "Pd", "Pd", "Pd", "Pd", "Pd", "Pd", "Pd", "Pd", "Pd", "Pd", "Pd", "Pd", "Pd", "Pd", "Y", "Y", "Y", "Y", "Y", "Y", "Pd", "Pd", "Pd", "Pd", "Pd", "Pd", "Pd", "Pd", "Pd", "Pd", "Pd", "Pd", "Pd", "Pd", "Pd", "Pd", "Pd", "Pd", "Y", "Y", "Y", "Y", "Y", "Y", "Pd", "Pd", "Pd", "Pd", "Pd", "Pd"], "cartesian_positions_angstrom": [[-7.738, -7.655, -15.921], [-5.802, -2.254, -15.874], [-6.748, -4.976, -15.905], [-1.896, -0.448, -15.865], [-4.887, 0.465, -15.866], [-7.758, 1.377, -15.846], [-4.851, -8.586, -15.858], [-9.666, -4.068, -15.817], [-6.826, 4.187, -15.841], [-8.706, -1.324, -15.836], [-3.854, -5.872, -15.8], [-2.842, -3.214, -15.791], [-2.927, 1.404, -14.054], [-5.821, 2.376, -14.058], [-2.91, -7.772, -13.934], [-4.855, -4.039, -13.864], [-0.999, -2.283, -13.874], [-3.844, -1.342, -13.924], [-8.657, -5.839, -13.871], [-7.67, -3.181, -13.93], [-6.774, -0.398, -13.865], [-5.829, -6.727, -13.836], [-3.934, -10.355, -13.797], [-1.909, -5.077, -13.705], [-3.773, -6.428, -11.934], [-4.916, 0.714, -11.938], [-7.51, -1.309, -11.742], [-2.762, 2.12, -11.749], [-7.822, -6.577, -11.726], [-5.596, -2.974, -11.665], [-7.696, 4.098, -11.654], [-9.659, -2.524, -11.628], [-1.938, -2.663, -11.56], [-3.885, -1.421, -11.209], [-5.758, 2.926, -11.133], [-9.663, -3.978, -9.736], [-1.89, -4.127, -9.701], [-5.765, -4.13, -9.628], [-3.836, -5.481, -9.736], [-1.962, 1.401, -9.629], [-7.735, -5.368, -9.704], [-7.723, 5.517, -9.706], [-7.696, -0.081, -9.694], [-5.773, 1.279, -9.488], [-3.786, -0.03, -9.363], [-1.883, -2.764, -7.739], [-5.777, -2.767, -7.708], [-9.648, -2.729, -7.726], [-5.789, -8.111, -7.726], [-5.784, 2.777, -7.639], [-7.712, 4.128, -7.759], [-7.73, -6.764, -7.759], [-3.841, -6.796, -7.757], [-7.702, -1.399, -7.731], [-3.834, -1.445, -7.555], [-3.837, 0.018, -5.733], [-5.782, -4.105, -5.771], [-7.714, -5.451, -5.787], [-5.782, 1.356, -5.765], [-0.011, 0.008, -5.79], [-1.903, -4.1, -5.79], [-3.844, -5.452, -5.799], [-5.78, -9.506, -5.802], [-7.701, -0.024, -5.797], [-9.641, -4.087, -5.793], [-5.781, -8.175, -3.854], [-3.854, -1.362, -3.854], [-5.781, -2.725, -3.854], [-7.708, -6.812, -3.854], [-9.634, -2.725, -3.854], [-7.708, 4.088, -3.854], [-1.927, -2.725, -3.854], [-3.854, -6.812, -3.854], [-5.781, 2.725, -3.854], [-7.708, -1.362, -3.854], [-3.854, -5.45, -1.927], [-5.781, -9.538, -1.927], [-3.854, 0.0, -1.927], [-5.781, -4.088, -1.927], [-7.708, 0.0, -1.927], [-9.634, -4.088, -1.927], [-3.854, -10.9, -1.927], [-1.927, -4.088, -1.927], [-7.708, -5.45, -1.927], [-5.781, 1.362, -1.927], [-1.927, -2.725, 0.0], [-3.854, -6.812, 0.0], [-5.781, -8.175, 0.0], [-3.854, -1.362, 0.0], [-5.781, 2.725, 0.0], [-7.708, -1.362, 0.0], [-9.634, -2.725, 0.0], [-7.708, 4.088, 0.0], [-5.781, -2.725, 0.0], [-7.708, -6.812, 0.0], [-3.854, -10.9, 1.927], [-1.927, -4.088, 1.927], [-3.854, -5.45, 1.927], [-5.781, -9.538, 1.927], [-7.708, -5.45, 1.927], [-5.781, 1.362, 1.927], [-7.708, 0.0, 1.927], [-9.634, -4.088, 1.927], [-3.854, 0.0, 1.927], [-5.781, -4.088, 1.927], [-9.634, -2.725, 3.854], [-7.708, 4.088, 3.854], [-1.927, -2.725, 3.854], [-3.854, -6.812, 3.854], [-5.781, -2.725, 3.854], [-7.708, -6.812, 3.854], [-5.781, 2.725, 3.854], [-7.708, -1.362, 3.854], [-5.781, -8.175, 3.854], [-3.854, -1.362, 3.854], [-7.7, 0.008, 5.784], [-9.639, -4.076, 5.776], [-3.866, -10.878, 5.74], [-1.936, -4.105, 5.768], [-3.842, -0.004, 5.792], [-5.788, -4.091, 5.783], [-7.721, -5.452, 5.794], [-5.77, 1.362, 5.792], [-3.867, -5.46, 5.794], [-5.79, -9.512, 5.816], [-7.72, 4.062, 7.598], [-7.694, -1.357, 7.714], [-3.88, -6.806, 7.733], [-3.846, -1.372, 7.721], [-7.726, -6.8, 7.742], [-9.638, -2.676, 7.684], [-5.779, -2.724, 7.711], [-1.93, -2.748, 7.696], [-5.786, 2.713, 7.742], [-5.808, -8.179, 7.808], [-0.108, 0.116, 9.368], [-3.739, 0.016, 9.636], [-9.69, -4.081, 9.557], [-7.72, -0.028, 9.671], [-7.757, -5.43, 9.674], [-3.868, -5.464, 9.684], [-1.933, -4.124, 9.614], [-5.791, -4.084, 9.656], [-5.756, 1.3, 9.701], [-1.93, 1.486, 9.806], [-7.771, 4.189, 11.184], [-5.812, 2.986, 11.347], [-5.767, -2.64, 11.494], [-9.934, -2.994, 11.6], [-7.614, -6.829, 11.607], [-1.69, -2.899, 11.606], [-7.811, -1.436, 11.627], [-3.698, -1.287, 11.627], [-3.925, -6.657, 11.697], [-5.703, -8.544, 12.689], [-5.857, 0.513, 13.464], [-7.742, -4.802, 13.579], [-9.638, -1.005, 13.709], [-3.022, -0.244, 13.676], [-4.833, 3.268, 13.677], [-4.814, -5.754, 13.72], [-7.681, 4.327, 13.806], [-3.828, -3.068, 13.788], [-6.742, -2.154, 13.785], [-10.547, -3.834, 13.868], [-8.698, 1.638, 13.868], [-1.14, 0.775, 15.478], [-6.744, -6.69, 15.512], [-3.885, 1.539, 15.565], [-6.648, 2.399, 15.608], [-4.875, -1.164, 15.657], [-5.809, -3.95, 15.647], [-7.672, -0.261, 15.657], [-3.932, -7.508, 15.639], [-9.536, -5.745, 15.654], [-8.647, -2.98, 15.697], [-2.006, -2.004, 15.715], [-2.928, -4.8, 15.776], [-7.726, 4.308, 17.619], [-5.768, 0.654, 17.679], [-3.913, -2.966, 17.719], [-9.661, -1.202, 17.687], [-7.678, -4.846, 17.672], [-5.819, -8.423, 17.645], [-10.635, -3.912, 17.569], [-4.815, 3.36, 17.638], [-2.92, -0.234, 17.644], [-8.669, 1.566, 17.61], [-6.759, -2.094, 17.659], [-4.847, -5.714, 17.664], [-0.978, 0.645, 19.632], [-6.772, 2.478, 19.636], [-4.839, -1.159, 19.686], [-2.902, -4.804, 19.648], [-8.69, -2.998, 19.649], [-6.762, -6.638, 19.681], [-9.661, -5.712, 19.631], [-3.862, 1.553, 19.67], [-1.931, -2.073, 19.636], [-7.728, -0.247, 19.639], [-5.805, -3.902, 19.689], [-3.875, -7.546, 19.652], [-7.733, 4.279, 21.626], [-5.823, 0.663, 21.629], [-3.839, -2.99, 21.622], [-9.647, -1.152, 21.618], [-7.753, -4.802, 21.631], [-5.778, -8.468, 21.645], [-10.609, -3.907, 21.656], [-4.85, 3.366, 21.677], [-2.879, -0.27, 21.69], [-8.692, 1.56, 21.68], [-6.786, -2.053, 21.669], [-4.842, -5.728, 21.689]]}}, {"contact_face": "(100)", "contact_strains_percent": [-0.2, -5.9], "area_angstrom2": 63.0, "formula": "Ga37P37Pd43Y16", "electron_barrier_eV": 1.61, "hole_barrier_eV": 0.62, "interface_energy_J_per_m2": 0.55, "rough_electron_barriers_at_the_semiconductors_upper_and_lower_faces_from_the_field_in_its_middle_eV": [1.68, 1.55], "k_mesh": [6, 2, 1], "largest_force_eV_per_angstrom": 0.052, "relaxation_settled": true, "thickest_mixed_layer_angstrom": 0.4, "contact_atoms": 59, "contact_atoms_over_3.6_angstrom_from_the_semiconductors": 40, "structure_from_the_learned_potential": {"lattice_angstrom": [[0.0, 5.45, 0.0], [-11.561, 0.0, 0.0], [-3.491, 0.075, 39.924]], "species": ["Pd", "Pd", "Pd", "Pd", "Pd", "Pd", "Pd", "Pd", "Pd", "Pd", "Pd", "Pd", "Y", "Y", "Y", "Y", "P", "Ga", "P", "Ga", "Pd", "Pd", "P", "P", "P", "Ga", "Ga", "Ga", "Ga", "Ga", "Ga", "P", "P", "P", "Ga", "P", "Ga", "P", "Ga", "P", "Ga", "P", "Ga", "P", "Ga", "P", "Ga", "P", "Ga", "P", "Ga", "P", "Ga", "P", "Ga", "P", "Ga", "P", "Ga", "P", "Ga", "P", "Ga", "P", "Ga", "P", "Ga", "P", "Ga", "P", "Ga", "P", "Ga", "P", "Ga", "P", "P", "P", "P", "Ga", "Ga", "Ga", "Ga", "P", "Ga", "Ga", "P", "P", "Pd", "Ga", "P", "Ga", "P", "Y", "Y", "Y", "Y", "Pd", "Pd", "Pd", "Pd", "Pd", "Pd", "Pd", "Pd", "Pd", "Pd", "Pd", "Pd", "Y", "Y", "Y", "Y", "Pd", "Pd", "Pd", "Pd", "Pd", "Pd", "Pd", "Pd", "Pd", "Pd", "Pd", "Pd", "Y", "Y", "Y", "Y", "Pd", "Pd", "Pd", "Pd"], "cartesian_positions_angstrom": [[-8.263, 0.627, -15.833], [-11.241, 3.332, -15.826], [-8.262, 3.354, -15.824], [-11.242, 0.599, -15.817], [-5.428, 0.636, -15.767], [-5.433, 3.343, -15.768], [-2.505, 3.318, -15.76], [-2.489, 0.608, -15.75], [-9.753, 1.991, -13.991], [-3.975, 1.985, -13.834], [-6.852, 4.74, -13.835], [-1.108, 4.641, -13.777], [-9.752, 4.77, -13.634], [-3.953, 4.738, -13.607], [-6.934, 1.985, -13.406], [-1.003, 1.88, -13.4], [-7.779, 4.208, -11.652], [-9.745, 2.602, -11.586], [-0.149, 4.217, -11.599], [-4.52, 2.173, -11.438], [-5.384, 4.49, -11.284], [-2.367, 3.302, -11.289], [-2.016, 1.507, -9.736], [-5.696, 1.251, -9.627], [-9.668, 1.411, -9.597], [-0.093, 5.567, -9.665], [-7.747, 5.485, -9.656], [-3.684, 5.273, -9.61], [-5.748, 2.717, -7.721], [-1.917, 2.691, -7.698], [-9.655, 2.794, -7.701], [-0.035, 4.138, -7.742], [-7.69, 4.095, -7.735], [-3.817, 4.049, -7.63], [0.003, -0.0, -5.784], [-1.913, 1.353, -5.766], [-7.706, 0.003, -5.792], [-9.636, 1.379, -5.796], [-3.85, 0.012, -5.765], [-5.784, 1.364, -5.782], [-9.634, 2.725, -3.854], [0.0, 4.088, -3.854], [-5.781, 2.725, -3.854], [-7.708, 4.088, -3.854], [-1.927, 2.725, -3.854], [-3.854, 4.088, -3.854], [-7.708, 0.0, -1.927], [-9.634, 1.362, -1.927], [-3.854, 0.0, -1.927], [-5.781, 1.362, -1.927], [0.0, 0.0, -1.927], [-1.927, 1.362, -1.927], [-5.781, 2.725, 0.0], [-7.708, 4.088, 0.0], [-1.927, 2.725, 0.0], [-3.854, 4.088, 0.0], [-9.634, 2.725, 0.0], [0.0, 4.088, 0.0], [-3.854, 0.0, 1.927], [-5.781, 1.362, 1.927], [0.0, 0.0, 1.927], [-1.927, 1.362, 1.927], [-7.708, 0.0, 1.927], [-9.634, 1.362, 1.927], [-1.927, 2.725, 3.854], [-3.854, 4.088, 3.854], [-9.634, 2.725, 3.854], [0.0, 4.088, 3.854], [-5.781, 2.725, 3.854], [-7.708, 4.088, 3.854], [0.003, -0.004, 5.79], [-1.927, 1.371, 5.791], [-7.714, 0.005, 5.777], [-9.645, 1.358, 5.774], [-3.858, -0.002, 5.798], [-5.781, 1.356, 5.765], [-7.726, 4.074, 7.665], [-11.529, 4.118, 7.737], [-3.893, 4.08, 7.737], [-1.922, 2.782, 7.702], [-5.83, 2.692, 7.703], [-9.615, 2.692, 7.724], [-11.454, 5.588, 9.624], [-1.932, 1.362, 9.583], [-3.892, 5.455, 9.67], [-7.84, 5.228, 9.726], [-5.904, 1.243, 9.6], [-9.521, 1.499, 9.762], [-9.052, 3.392, 11.221], [-6.689, 2.665, 11.267], [-11.345, 4.188, 11.511], [-1.84, 2.639, 11.512], [-3.961, 4.104, 11.59], [-10.457, 1.914, 13.267], [-7.426, 4.903, 13.325], [-4.516, 2.05, 13.441], [-1.726, 4.816, 13.51], [-10.325, 4.684, 13.638], [-7.436, 2.154, 13.636], [-4.589, 4.818, 13.782], [-1.693, 2.035, 13.916], [-8.905, 0.702, 15.553], [-8.899, 3.419, 15.608], [-6.044, 0.734, 15.651], [-6.028, 3.449, 15.669], [-0.171, 0.653, 15.694], [-0.181, 3.397, 15.704], [-3.157, 3.424, 15.754], [-3.163, 0.69, 15.772], [-1.663, 4.768, 17.815], [-10.326, 2.048, 17.79], [-7.473, 4.788, 17.757], [-4.596, 2.062, 17.832], [-1.665, 2.044, 17.81], [-10.322, 4.776, 17.801], [-7.475, 2.062, 17.771], [-4.598, 4.789, 17.833], [-0.222, 0.69, 19.903], [-8.888, 3.421, 19.901], [-6.043, 0.693, 19.91], [-3.124, 3.415, 19.907], [-3.123, 0.691, 19.908], [-0.221, 3.415, 19.903], [-8.887, 0.694, 19.901], [-6.042, 3.423, 19.908], [-1.679, 4.774, 22.011], [-10.335, 2.06, 21.989], [-7.461, 4.776, 22.054], [-4.582, 2.048, 21.992], [-1.68, 2.05, 22.011], [-10.332, 4.787, 21.992], [-7.458, 2.052, 22.039], [-4.59, 4.774, 21.992]]}, "structure_relaxed_in_r2scan": {"lattice_angstrom": [[0.0, 5.45, 0.0], [-11.561, 0.0, 0.0], [-3.491, 0.075, 39.928]], "species": ["Pd", "Pd", "Pd", "Pd", "Pd", "Pd", "Pd", "Pd", "Pd", "Pd", "Pd", "Pd", "Y", "Y", "Y", "Y", "P", "Ga", "P", "Ga", "Pd", "Pd", "P", "P", "P", "Ga", "Ga", "Ga", "Ga", "Ga", "Ga", "P", "P", "P", "Ga", "P", "Ga", "P", "Ga", "P", "Ga", "P", "Ga", "P", "Ga", "P", "Ga", "P", "Ga", "P", "Ga", "P", "Ga", "P", "Ga", "P", "Ga", "P", "Ga", "P", "Ga", "P", "Ga", "P", "Ga", "P", "Ga", "P", "Ga", "P", "Ga", "P", "Ga", "P", "Ga", "P", "P", "P", "P", "Ga", "Ga", "Ga", "Ga", "P", "Ga", "Ga", "P", "P", "Pd", "Ga", "P", "Ga", "P", "Y", "Y", "Y", "Y", "Pd", "Pd", "Pd", "Pd", "Pd", "Pd", "Pd", "Pd", "Pd", "Pd", "Pd", "Pd", "Y", "Y", "Y", "Y", "Pd", "Pd", "Pd", "Pd", "Pd", "Pd", "Pd", "Pd", "Pd", "Pd", "Pd", "Pd", "Y", "Y", "Y", "Y", "Pd", "Pd", "Pd", "Pd"], "cartesian_positions_angstrom": [[-8.263, 0.632, -15.818], [-11.246, 3.339, -15.812], [-8.266, 3.362, -15.804], [-11.251, 0.602, -15.8], [-5.433, 0.637, -15.762], [-5.437, 3.347, -15.757], [-2.502, 3.32, -15.754], [-2.491, 0.612, -15.742], [-9.767, 1.997, -13.972], [-3.98, 1.98, -13.838], [-6.836, 4.758, -13.798], [-1.098, 4.66, -13.743], [-9.745, 4.772, -13.656], [-3.948, 4.724, -13.63], [-6.956, 2.018, -13.446], [-1.03, 1.903, -13.424], [-7.775, 4.194, -11.656], [-9.754, 2.594, -11.595], [-0.152, 4.216, -11.606], [-4.524, 2.14, -11.464], [-5.38, 4.444, -11.27], [-2.392, 3.325, -11.267], [-2.011, 1.488, -9.739], [-5.677, 1.225, -9.629], [-9.659, 1.411, -9.6], [-0.079, 5.567, -9.667], [-7.738, 5.475, -9.667], [-3.649, 5.232, -9.644], [-5.749, 2.709, -7.729], [-1.919, 2.686, -7.705], [-9.651, 2.79, -7.697], [-0.033, 4.13, -7.749], [-7.688, 4.094, -7.741], [-3.82, 4.046, -7.64], [0.003, -0.006, -5.787], [-1.912, 1.351, -5.768], [-7.705, -0.0, -5.792], [-9.637, 1.375, -5.794], [-3.851, 0.01, -5.765], [-5.782, 1.363, -5.786], [-9.634, 2.725, -3.854], [0.0, 4.088, -3.854], [-5.781, 2.725, -3.854], [-7.708, 4.088, -3.854], [-1.927, 2.725, -3.854], [-3.854, 4.088, -3.854], [-7.708, 0.0, -1.927], [-9.634, 1.362, -1.927], [-3.854, 0.0, -1.927], [-5.781, 1.362, -1.927], [0.0, 0.0, -1.927], [-1.927, 1.362, -1.927], [-5.781, 2.725, 0.0], [-7.708, 4.088, 0.0], [-1.927, 2.725, 0.0], [-3.854, 4.088, 0.0], [-9.634, 2.725, 0.0], [0.0, 4.088, 0.0], [-3.854, 0.0, 1.927], [-5.781, 1.362, 1.927], [0.0, 0.0, 1.927], [-1.927, 1.362, 1.927], [-7.708, 0.0, 1.927], [-9.634, 1.362, 1.927], [-1.927, 2.725, 3.854], [-3.854, 4.088, 3.854], [-9.634, 2.725, 3.854], [0.0, 4.088, 3.854], [-5.781, 2.725, 3.854], [-7.708, 4.088, 3.854], [0.0, -0.002, 5.786], [-1.928, 1.374, 5.79], [-7.712, 0.007, 5.776], [-9.642, 1.36, 5.778], [-3.858, -0.002, 5.794], [-5.782, 1.357, 5.767], [-7.725, 4.077, 7.676], [-11.53, 4.124, 7.739], [-3.888, 4.088, 7.737], [-1.923, 2.785, 7.696], [-5.823, 2.697, 7.701], [-9.622, 2.701, 7.721], [-11.47, 5.6, 9.622], [-1.933, 1.379, 9.585], [-3.88, 5.454, 9.68], [-7.837, 5.227, 9.742], [-5.899, 1.243, 9.596], [-9.526, 1.495, 9.747], [-9.069, 3.41, 11.229], [-6.763, 2.574, 11.285], [-11.344, 4.21, 11.524], [-1.826, 2.636, 11.526], [-3.901, 4.095, 11.597], [-10.442, 1.939, 13.301], [-7.432, 4.874, 13.381], [-4.516, 2.049, 13.474], [-1.733, 4.809, 13.541], [-10.324, 4.706, 13.612], [-7.44, 2.138, 13.637], [-4.59, 4.803, 13.758], [-1.684, 2.038, 13.897], [-8.904, 0.703, 15.548], [-8.909, 3.417, 15.606], [-6.039, 0.731, 15.638], [-6.031, 3.446, 15.659], [-0.161, 0.65, 15.677], [-0.179, 3.397, 15.691], [-3.154, 3.42, 15.742], [-3.162, 0.686, 15.755], [-1.66, 4.769, 17.834], [-10.321, 2.052, 17.806], [-7.47, 4.788, 17.768], [-4.597, 2.062, 17.844], [-1.659, 2.041, 17.778], [-10.325, 4.779, 17.784], [-7.471, 2.06, 17.77], [-4.587, 4.788, 17.798], [-0.225, 0.692, 19.909], [-8.894, 3.422, 19.904], [-6.036, 0.692, 19.908], [-3.127, 3.415, 19.907], [-3.126, 0.692, 19.905], [-0.224, 3.413, 19.909], [-8.895, 0.692, 19.906], [-6.036, 3.424, 19.908], [-1.688, 4.776, 21.996], [-10.335, 2.062, 21.982], [-7.464, 4.779, 22.043], [-4.588, 2.053, 21.984], [-1.685, 2.048, 22.047], [-10.346, 4.787, 22.024], [-7.46, 2.054, 22.044], [-4.586, 4.779, 22.014]]}}, {"contact_face": "(110)", "contact_strains_percent": [-5.9, -5.9], "area_angstrom2": 42.0, "formula": "Ga24P29Pd25Y10", "electron_barrier_eV": 1.49, "hole_barrier_eV": 0.75, "interface_energy_J_per_m2": 0.17, "rough_electron_barriers_at_the_semiconductors_upper_and_lower_faces_from_the_field_in_its_middle_eV": [1.27, 1.71], "k_mesh": [4, 4, 1], "largest_force_eV_per_angstrom": 0.083, "relaxation_settled": true, "thickest_mixed_layer_angstrom": 0.6, "contact_atoms": 35, "contact_atoms_over_3.6_angstrom_from_the_semiconductors": 20, "structure_from_the_learned_potential": {"lattice_angstrom": [[3.854, 5.45, 0.0], [-3.854, 5.45, 0.0], [-0.03, -3.391, 39.706]], "species": ["Y", "Y", "Pd", "Pd", "Pd", "Pd", "Pd", "Pd", "Pd", "Pd", "Y", "Y", "P", "P", "Ga", "P", "Ga", "P", "P", "P", "Ga", "Ga", "Ga", "Ga", "P", "P", "Ga", "P", "Ga", "P", "Ga", "P", "Ga", "P", "Ga", "P", "Ga", "P", "Ga", "P", "Ga", "P", "Ga", "P", "Ga", "P", "Ga", "P", "Ga", "P", "Ga", "P", "Ga", "P", "P", "P", "Ga", "Ga", "Ga", "Ga", "P", "P", "P", "Pd", "Y", "Y", "P", "P", "Pd", "Pd", "Pd", "Pd", "Y", "Pd", "Y", "Pd", "Pd", "Pd", "Pd", "Pd", "Y", "Y", "Pd", "Pd", "Pd", "Pd", "Pd", "Pd"], "cartesian_positions_angstrom": [[0.008, 2.246, -17.786], [0.009, 7.697, -17.786], [0.009, 10.416, -17.697], [0.009, 4.965, -17.697], [1.934, 6.305, -16.198], [-1.919, 6.305, -16.199], [-1.918, 3.661, -16.154], [1.935, 3.661, -16.155], [0.006, 2.29, -14.797], [0.006, 7.74, -14.797], [0.007, 4.95, -14.228], [0.007, 10.4, -14.23], [-1.921, 7.04, -13.654], [1.933, 7.04, -13.654], [-1.918, 8.253, -11.514], [0.01, 4.151, -11.564], [1.936, 8.253, -11.514], [0.01, 9.601, -11.565], [-1.917, 6.817, -9.638], [1.935, 6.818, -9.636], [0.01, 5.464, -9.641], [0.009, 10.914, -9.643], [-1.921, 8.186, -7.719], [1.933, 8.187, -7.717], [0.005, 9.548, -7.704], [0.006, 4.098, -7.701], [0.004, 0.005, -5.785], [-1.924, 6.819, -5.783], [0.003, 5.456, -5.784], [1.93, 6.817, -5.782], [1.927, 2.725, -3.854], [0.0, 9.538, -3.854], [-1.927, 2.725, -3.854], [0.0, 4.088, -3.854], [0.0, 0.0, -1.927], [-1.927, 6.812, -1.927], [0.0, 5.45, -1.927], [1.927, 6.812, -1.927], [-1.927, 8.175, 0.0], [0.0, 9.538, 0.0], [-1.927, 2.725, 0.0], [0.0, 4.088, 0.0], [0.0, 0.0, 1.927], [-1.927, 6.812, 1.927], [0.0, 5.45, 1.927], [1.927, 6.812, 1.927], [1.927, 2.725, 3.854], [0.0, 9.538, 3.854], [-1.927, 2.725, 3.854], [0.0, 4.088, 3.854], [-0.003, 0.013, 5.767], [-1.931, 6.828, 5.815], [-0.003, 5.475, 5.729], [1.924, 6.828, 5.815], [-0.006, 4.06, 7.594], [-0.006, 9.524, 7.681], [1.916, 8.166, 7.795], [-1.928, 8.166, 7.794], [-0.008, 5.559, 9.325], [-0.009, 10.922, 9.52], [-1.93, 6.879, 9.798], [1.912, 6.88, 9.8], [-0.017, 4.027, 11.159], [-0.02, 9.622, 11.641], [-0.022, 6.81, 12.208], [-0.025, 1.541, 12.405], [1.712, 4.369, 12.425], [-1.75, 4.369, 12.42], [1.814, 8.334, 14.156], [-1.859, 8.332, 14.159], [1.861, 5.732, 14.276], [-1.903, 5.731, 14.272], [-0.021, 4.274, 15.732], [-0.021, 1.587, 15.696], [-0.021, 9.766, 15.796], [-0.02, 7.05, 15.803], [1.902, 5.669, 17.297], [-1.946, 5.669, 17.296], [-1.962, 8.398, 17.308], [1.919, 8.398, 17.307], [-0.021, 1.578, 18.862], [-0.021, 7.035, 18.87], [-0.021, 4.31, 18.843], [-0.021, 9.756, 18.851], [-1.953, 8.388, 20.416], [1.908, 8.388, 20.416], [-1.948, 5.674, 20.406], [1.906, 5.674, 20.406]]}, "structure_relaxed_in_r2scan": {"lattice_angstrom": [[3.854, 5.45, 0.0], [-3.854, 5.45, 0.0], [-0.027, -3.408, 39.697]], "species": ["Y", "Y", "Pd", "Pd", "Pd", "Pd", "Pd", "Pd", "Pd", "Pd", "Y", "Y", "P", "P", "Ga", "P", "Ga", "P", "P", "P", "Ga", "Ga", "Ga", "Ga", "P", "P", "Ga", "P", "Ga", "P", "Ga", "P", "Ga", "P", "Ga", "P", "Ga", "P", "Ga", "P", "Ga", "P", "Ga", "P", "Ga", "P", "Ga", "P", "Ga", "P", "Ga", "P", "Ga", "P", "P", "P", "Ga", "Ga", "Ga", "Ga", "P", "P", "P", "Pd", "Y", "Y", "P", "P", "Pd", "Pd", "Pd", "Pd", "Y", "Pd", "Y", "Pd", "Pd", "Pd", "Pd", "Pd", "Y", "Y", "Pd", "Pd", "Pd", "Pd", "Pd", "Pd"], "cartesian_positions_angstrom": [[0.006, 2.267, -17.77], [0.007, 7.718, -17.772], [0.007, 10.434, -17.666], [0.007, 4.983, -17.663], [1.932, 6.351, -16.167], [-1.919, 6.351, -16.167], [-1.92, 3.674, -16.132], [1.934, 3.674, -16.132], [0.007, 2.286, -14.739], [0.007, 7.736, -14.74], [0.007, 4.95, -14.257], [0.007, 10.4, -14.26], [-1.92, 7.007, -13.637], [1.933, 7.008, -13.637], [-1.92, 8.234, -11.504], [0.006, 4.136, -11.59], [1.933, 8.234, -11.504], [0.006, 9.586, -11.592], [-1.921, 6.801, -9.634], [1.932, 6.802, -9.633], [0.006, 5.448, -9.645], [0.005, 10.899, -9.647], [-1.922, 8.177, -7.714], [1.931, 8.177, -7.713], [0.004, 9.543, -7.714], [0.005, 4.093, -7.712], [0.003, -0.003, -5.786], [-1.924, 6.817, -5.782], [0.002, 5.447, -5.785], [1.93, 6.816, -5.782], [1.927, 2.725, -3.854], [0.0, 9.538, -3.854], [-1.927, 2.725, -3.854], [0.0, 4.088, -3.854], [0.0, 0.0, -1.927], [-1.927, 6.812, -1.927], [0.0, 5.45, -1.927], [1.927, 6.812, -1.927], [-1.927, 8.175, 0.0], [0.0, 9.538, 0.0], [-1.927, 2.725, 0.0], [0.0, 4.088, 0.0], [0.0, 0.0, 1.927], [-1.927, 6.812, 1.927], [0.0, 5.45, 1.927], [1.927, 6.812, 1.927], [1.927, 2.725, 3.854], [0.0, 9.538, 3.854], [-1.927, 2.725, 3.854], [0.0, 4.088, 3.854], [-0.003, 0.003, 5.774], [-1.933, 6.826, 5.811], [-0.003, 5.473, 5.724], [1.927, 6.826, 5.811], [-0.005, 4.06, 7.588], [-0.005, 9.52, 7.69], [1.918, 8.16, 7.787], [-1.928, 8.161, 7.786], [-0.008, 5.588, 9.301], [-0.006, 10.83, 9.609], [-1.94, 6.885, 9.792], [1.925, 6.883, 9.794], [-0.015, 4.07, 11.139], [-0.016, 9.682, 11.806], [-0.018, 6.848, 12.157], [-0.022, 1.589, 12.288], [1.676, 4.368, 12.443], [-1.707, 4.366, 12.441], [1.844, 8.335, 14.14], [-1.884, 8.335, 14.14], [1.885, 5.736, 14.251], [-1.925, 5.736, 14.248], [-0.02, 4.28, 15.752], [-0.019, 1.591, 15.694], [-0.02, 9.759, 15.796], [-0.021, 7.044, 15.774], [1.907, 5.673, 17.29], [-1.948, 5.673, 17.291], [-1.954, 8.388, 17.304], [1.914, 8.387, 17.304], [-0.02, 1.579, 18.868], [-0.02, 7.029, 18.868], [-0.021, 4.303, 18.861], [-0.02, 9.755, 18.857], [-1.949, 8.383, 20.441], [1.908, 8.383, 20.441], [-1.946, 5.672, 20.423], [1.905, 5.672, 20.423]]}}], "notes_on_the_results": {"notes": ["in cell 3 the two interfaces together are rich in the semiconductor's anions, as the search could choose among a face's endings and add atoms; a real contact with fewer to draw on could have another barrier", "the search could add or remove atoms at the chemical potentials given, as if from a reservoir, and the interface energy includes what that gained; had the two crystals been their only source, with pure elements left over, the same cells would give 1.11 J/m², or less if those elements reacted in turn"]}, "run_times": ["structure search with the learned potential PET-MAD, 4 runs (88 to 214 atoms): 562 to 948 s each on 16 vCPUs (AMD EPYC).", "r²SCAN relaxation in our DFT code (214 atoms): 510 s on 60 vCPUs (Intel Xeon).", "r²SCAN single point in our DFT code (214 atoms): 339 s on 60 vCPUs (AMD EPYC).", "r²SCAN relaxation in our DFT code, 2 runs (88 to 133 atoms): 61 to 204 s each on 16 vCPUs (AMD EPYC).", "r²SCAN single point in our DFT code, 2 runs (88 to 133 atoms): 101 to 188 s each on 16 vCPUs (AMD EPYC)."]}